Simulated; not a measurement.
{"step": "Ir(EtCp)(cod)* → Ir(cyclo[CCH2CH2CHCHCH2CH2CH])(EtCp)* + H*", "covered_by": "NH*, 14 in the cell, or 7.7 a nm²", "abbreviations": {"EtCp": "ethylcyclopentadienyl, C7H9", "cod": "1,5-cyclooctadiene, C8H12"}, "face": "Ir(211)", "about": "Part of a network of reactions for the thermal atomic layer deposition of Ir on itself. The slab was cut from the crystal at rev-vdW-DF2's lattice (a = 3.859 Å), and is 8.5 Å thick, with its lowest 50% of atoms held. It has (111) terraces three atoms wide, between (100) steps. In rev-vdW-DF2's tests of this slab with Cl, CO and an adatom, a finer k-mesh than the energies' moved an energy of adsorption by up to 0.008 eV (0.4%), a wider cell (where the site was the same) by 0.009 eV (0.5%), and more held layers by 0.02 eV (1.2%), where the percentages are of those energies' mean size.", "method": "Plane-wave PAW DFT in our DFT code. rev-vdW-DF2 made the structures and vibrations, from starts that learned potentials proposed, and r²SCAN+rVV10, optB88-vdW and RPBE are single points on those structures. optB88-vdW is close kin to rev-vdW-DF2, so their agreement shows little. RPBE has no dispersion, so it binds large fragments too weakly, to the slab and to each other. A star marks what is adsorbed. Energies are electronic, with no zero-point energy unless they say so. PET-MAD ran with D3 dispersion. The slab is Ir120, with its lowest 60 atoms held, in a cell of 1.82 nm² by 27.5 Å, with a dipole correction. Its k-mesh is 2×2 shifted for structures and 2×2 shifted for energies, which are extrapolated from a Gaussian smearing of 0.2 eV. Each energy had a search for lower electronic states. rev-vdW-DF2's also tested for a magnet, and the other methods have spin only where it found one. In a bond or a structure the slab's atoms are marked (s) and the layer's (l), and z is from the slab's highest atom under the layer alone. Atoms count as bonded within 1.22 times the sum of their covalent radii plus 0.1 Å, and hollows of different stacking aren't told apart. Wavenumbers are with the slab held still, so by the reduced mass the stretch of a bond to one of its atoms is too low, by up to about half where that atom is much the lighter. The layer is held still too, so the stretch of a heavy atom's bond to one of its light atoms can be several times too low. The layer's copies are spectators, and whatever the equation names is added to them. Every structure has that same count, which stay whole on the slab but are arranged anew, and its energy is taken against the layer alone, as its own search arranged it, which needn't be the lowest way. What is added can squeeze the spectators into the rest of a small cell, which can cost more than on a wide face at this coverage. Only a metal atom that is added, bare or in a complex, may bond to spectators, and not if one of its ligands is their like. Any other bond to one counts as another species, and so as another step. Whether such a layer would form, or last at a process's temperature, isn't tested here. Each reactant and product is at its lowest found, in a cell of its own with the whole layer. But Ir(EtCp)(cod)* was sought by landing the free molecule, so a lower form may lie behind a barrier. A path may pass through such a form, and the values still count from the given one.", "the_layer_alone_in_rev-vdW-DF2": {"copies_by_their_bonds": {"N to 2 Ir": 7, "N to 3 Ir": 7}}, "search": "The learned potential PET-MAD began 18 scans and 40 guesses with the bonds half made, tried tops in 80 further arrangements of the spectators, and refined the lowest. A further search put DFT's top on the clean face among the spectators. DFT tried only the lowest few paths, and a lower one may exist. Moves between sites, of the spectators too, are taken to be faster than the step.", "known_errors": ["Against 15 barriers of small molecules on Ru, Rh, Ir and NiAl, derived from measurements (three are those of functionals that match molecular beams, one of them RPBE), the mean absolute error was 0.41 eV (46% of the mean size) in rev-vdW-DF2, 0.50 (55%) in r²SCAN+rVV10, 0.35 (39%) in optB88-vdW and 0.16 (18%) in RPBE. On average rev-vdW-DF2 put the 7 from the gas 0.56 eV (77%) too low, the 5 splittings on the surface 0.29 eV (31%) too low and the 3 recombinations 0.28 eV (22%) too high. In rev-vdW-DF2, 29 differences between them of over 0.2 eV (0.87 on average) were 58% off, and 86% had the right sign. So rev-vdW-DF2 missed our pass mark (0.2 eV and 25%, with differences under 50% off and 85% right in sign). RPBE met it. Trends between faces are barely tested. No measured case had a halogen, a precursor or a large ligand, or was on Mo or a silicide.", "In all 26 whole reactions that were checked against tabulated enthalpies (of metal halides, carbonyls and RuO₄), all four methods put the way from the gaseous precursor to the film too far uphill, by a mean 1.6 to 1.9 eV a molecule (47% to 57% of the mean size). Their spread doesn't show this error, and how it's shared among the steps is unknown.", "That check is of clean faces. Among spectators only two values were checked, water's binding among O on Ru and CO's barrier to burning among O on Rh (with 0.44 of a layer, against the measured 0.5), and the mean absolute error was 0.18 eV (20% of the mean size) in rev-vdW-DF2, 0.33 (37%) in r²SCAN+rVV10, 0.18 (21%) in optB88-vdW and 0.27 (30%) in RPBE. These are too few for a pass.", "A lower arrangement may exist. A fragment that is no step's reactant has seldom had such a start.", "Of 161 random states and tops on covered faces, a search twice as long from another seed found one lower by over 0.1 eV for 29 (18%), by 1.12 eV at most, and only a higher one for 25. It found one for 1 of the 2 that had none.", "In 14 random cases with no spin in the narrower cells, VASP's r²SCAN+rVV10 gave the saddles' heights over their two ends within 0.008 eV of this program's on average (1.0% of their mean size), and 0.04 eV at worst."], "outcome": "The top is a saddle that was converged on DFT's forces, with a negative curvature along its mode. DFT relaxations from its two sides gave the structures before and after it. Those could stop at 0.05 eV/Å, so either may be a shelf and no true minimum.", "top_above_the_reactants_eV": {"covered": {"rev-vdW-DF2": 0.99, "r²SCAN+rVV10": 0.87, "optB88-vdW": 1.04, "RPBE": 1.45, "range": "0.58 eV, 53% of their mean size (0.17 eV without RPBE)"}, "clean": {"rev-vdW-DF2": 0.26, "r²SCAN+rVV10": 0.27, "optB88-vdW": 0.3, "RPBE": -0.08}}, "top_above_the_free_molecule_eV": {"covered": {"rev-vdW-DF2": -0.07, "r²SCAN+rVV10": -0.48, "optB88-vdW": -0.3, "RPBE": 2.03, "range": "2.51 eV, 349% of their mean size (0.41 eV without RPBE)", "signs": "differ, but only by RPBE's"}, "clean": {"rev-vdW-DF2": -4.09, "r²SCAN+rVV10": -4.87, "optB88-vdW": -3.86, "RPBE": -0.7}}, "rise_of_the_top_from_the_clean_face_eV": {"rev-vdW-DF2": 4.02, "r²SCAN+rVV10": 4.4, "optB88-vdW": 3.56, "RPBE": 2.72, "range": "1.68 eV, 46% of their mean size (0.84 eV without RPBE)", "signs": "agree"}, "rates": {"about": "By transition-state theory, at kT/h over the highest in free energy of the top and the two sides, with no tunnelling, diffusion or count of equivalent paths. Where two fragments meet, a constant is per site, and is to be multiplied by both coverages. The adsorbate's atoms vibrate harmonically on a rigid slab, with imaginary modes and those under 50 cm⁻¹ raised to that, which understates the entropy of what is loosely bound. They leave out the layer's own vibrations and the entropy of its arrangements. The products apart have no energy here, so no rise to them is counted.", "°C": [200, 300, 400], "forward": {"rev-vdW-DF2_zero_point_change_to_the_top_eV": -0.2, "rev-vdW-DF2_prefactor_over_the_top_at_300_°C_per_s": "3.1e+12", "log10_rate_constant_per_s": {"rev-vdW-DF2": [3.9, 5.5, 6.6], "r²SCAN+rVV10": [5.3, 6.6, 7.6], "optB88-vdW": [3.5, 5.1, 6.3], "RPBE": [-0.9, 1.5, 3.2], "range": [6.2, 5.1, 4.4], "range_without_RPBE": [1.8, 1.5, 1.3]}}, "from_the_gas": {"about": "Of an ideal gas that is trapped at every collision, and then either leaves or takes this step, on 15 sites a nm². It assumes a free way to where the path begins, which may be a ready hole in the layer, so the real chance may be orders of magnitude lower.", "collisions_per_site_and_s_at_10_Pa": [4100.0, 3700.0, 3400.0], "log10_chance_per_collision_if_the_way_in_is_free": {"rev-vdW-DF2": [-3.4, -3.7, -3.8], "r²SCAN+rVV10": [-0.1, -0.4, -0.8], "optB88-vdW": [-1.1, -1.7, -2.1], "RPBE": [-25.8, -22.1, -19.5], "range": [25.7, 21.7, 18.7], "range_without_RPBE": [3.3, 3.3, 3.0]}}}, "in_rev-vdW-DF2": {"apart": {"Ir(EtCp)(cod)*": "it lies clear of the slab"}, "along_the_path": {"before": {"eV_against_the_top_on_the_structures_mesh": -0.25, "parting_C18–H19_Å": 1.13, "bonded": "no bond to the slab"}, "top": {"eV_against_the_top_on_the_structures_mesh": 0.0, "parting_C18–H19_Å": 1.5, "bonded": "C to 1 Ir; H to 1 Ir"}, "after": {"eV_against_the_top_on_the_structures_mesh": -0.36, "parting_C18–H19_Å": 2.41, "bonded": "C to 1 Ir; H to 2 Ir"}}, "at_the_top": {"bonds_to_the_slab_Å": {"C18–Ir(s)": [2.21], "H19–Ir(s)": [1.79]}, "own_bonds_Å": {"C2–C6": 1.53, "Ir1–C9": 2.25, "C6–C9": 1.5, "Ir1–C10": 2.21, "C9–C10": 1.44, "Ir1–C12": 2.31, "C10–C12": 1.44, "Ir1–C14": 2.31, "C12–C14": 1.42, "Ir1–C16": 2.25, "C9–C16": 1.44, "C14–C16": 1.44, "Ir1–C18": 2.21, "Ir1–C20": 2.08, "C18–C20": 1.45, "C20–C22": 1.52, "C22–C25": 1.54, "Ir1–C28": 2.12, "C25–C28": 1.53, "Ir1–C30": 2.13, "C28–C30": 1.44, "C30–C32": 1.51, "C18–C35": 1.53, "C32–C35": 1.53}, "bader_charge_e": -0.02, "bader_charges_e": {"Ir1": 0.54, "C2": 0.04, "C6": 0.08, "C9": -0.07, "C10": -0.14, "C12": -0.09, "C14": -0.1, "C16": -0.12, "C18": -0.26, "C20": -0.06, "C22": 0.05, "C25": 0.05, "C28": -0.09, "C30": -0.09, "C32": 0.05, "C35": 0.04}, "work_function_eV": {"the_layer_alone": 3.64, "with_it": 3.61}, "wavenumbers_cm-1": "907i 27 32 39 50 61 72 81 104 113 148 153 190 203 218 247 276 288 296 323 334 345 373 418 430 490 499 529 565 576 587 626 670 696 716 762 782 786 802 810 820 825 831 853 879 882 884 890 934 954 968 983 994 1002 1006 1031 1041 1043 1056 1058 1071 1130 1158 1174 1188 1193 1209 1214 1231 1246 1263 1274 1293 1298 1308 1314 1335 1339 1350 1356 1371 1378 1401 1420 1422 1427 1431 1443 1453 1458 1461 2870 2892 2893 2927 2929 2931 2940 2942 2947 2956 2971 2979 2985 3008 3009 3020 3068 3115 3125 3135", "to_the_nearest_spectators_Å": ["H21–H(l) 2.25", "C22–H(l) 2.85", "H36–N(l) 2.86"], "structure_Å": "Ir1 0.00 0.00 3.43; C2 1.77 2.68 5.53; H3 2.02 3.72 5.78; H4 0.67 2.58 5.52; H5 2.16 2.04 6.33; C6 2.35 2.30 4.17; H7 3.45 2.42 4.19; H8 1.99 2.99 3.39; C9 2.04 0.89 3.73; C10 1.88 0.46 2.36; H11 1.91 1.10 1.48; C12 1.78 -0.98 2.33; H13 1.70 -1.57 1.43; C14 1.80 -1.43 3.68; H15 1.72 -2.47 4.01; C16 1.94 -0.29 4.54; H17 1.99 -0.32 5.63; C18 -1.69 0.44 2.09; H19 -1.00 -0.51 1.15; C20 -1.15 1.60 2.76; H21 -0.54 2.28 2.14; C22 -1.93 2.32 3.86; H23 -1.30 3.15 4.22; H24 -2.84 2.79 3.44; C25 -2.26 1.39 5.04; H26 -2.19 1.95 5.98; H27 -3.29 1.03 4.98; C28 -1.29 0.20 5.10; H29 -0.72 0.14 6.03; C30 -1.54 -1.06 4.44; H31 -1.16 -1.95 4.95; C32 -2.76 -1.32 3.58; H33 -2.58 -2.25 3.02; H34 -3.66 -1.49 4.20; C35 -3.00 -0.19 2.57; H36 -3.56 -0.59 1.71; H37 -3.64 0.61 2.98; Ir(s) -1.66 0.54 -0.12; H(l) 0.78 3.72 1.03; H(l) -1.75 4.58 2.13; N(l) -4.41 -2.77 0.06"}}, "notes": ["Ir(EtCp)(cod)* is bound differently on the clean face (Ir to 5 Ir; C to 1 Ir (×5)), so the two faces' values are of unlike states.", "The two faces' tops are bound in unlike ways, so their difference includes a change of path.", "Where a top lies below the reactants or the products, the barrier is only the rise to the higher of those.", "In RPBE the reactant lies above the free molecule at this structure, so barriers and rates from that state mean little there."], "doubts": ["The barrier to getting through the layer from the gas has no estimate here, and may be what limits this step.", "Some of these results are doubtful; see the notes after them."], "notes_on_the_results": {"doubts": ["In rev-vdW-DF2 1 of 5 starts of Ir(EtCp)(cod)* didn't stay as they were. The lowest of those bonded to a spectator, or changed or pushed off one, 0.13 eV above the given state.", "Ir(EtCp)(cod)* on the clean face has a ring that lies on the slab, and holds its Ir by only one carbon, so it's well on the way to splitting."]}, "run_times": ["a search for a fragment's layers with the learned potential PET-MAD (200 atoms): 4,865 s on 16 vCPUs (AMD EPYC).", "anneals by molecular dynamics, and relaxations with a learned potential, and not DFT (148 atoms): 34 s on one shared H100.", "relaxations with a learned potential, and not DFT (148 atoms): 1 s on one shared H100.", "rev-vdW-DF2 relaxation of a slab in our DFT code, 4 runs (148 atoms): 391 to 1,111 s each on 16 vCPUs (AMD EPYC, Intel Xeon).", "rev-vdW-DF2 single point on a slab in our DFT code, with a search for lower electronic states, 4 runs (148 to 185 atoms): 205 to 949 s each on 16 vCPUs (AMD EPYC, Intel Xeon).", "a search for a fragment's poses with the learned potential PET-MAD (157 atoms): 911 s on 16 vCPUs (AMD EPYC).", "a search for a step's saddles with the learned potential PET-MAD, 3 runs (157 to 185 atoms): 896 to 2,912 s each on 16 vCPUs (AMD EPYC, Intel Xeon).", "a search for a fragment's poses among spectators with the learned potential PET-MAD (185 atoms): 1,502 s on 16 vCPUs (Intel Xeon).", "rev-vdW-DF2 search for a saddle and its ends in our DFT code, with the learned potential PET-MAD choosing the steps (185 atoms): 5,295 s on 16 vCPUs (Intel Xeon).", "r²SCAN+rVV10 single point on a slab in our DFT code, with a search for lower electronic states, 2 runs (148 to 185 atoms): 312 to 319 s each on 16 vCPUs (AMD EPYC).", "optB88-vdW single point on a slab in our DFT code, with a search for lower electronic states, 2 runs (148 to 185 atoms): 103 to 121 s each on 16 vCPUs (AMD EPYC).", "RPBE single point on a slab in our DFT code, with a search for lower electronic states, 2 runs (148 to 185 atoms): 74 to 83 s each on 16 vCPUs (AMD EPYC).", "rev-vdW-DF2 force constants of an adsorbate by finite differences in our DFT code, 7 runs (185 atoms): 1,663 to 2,639 s each on 16 vCPUs (AMD EPYC, Intel Xeon)."]}